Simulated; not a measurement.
{"formula": "ZnIn2S4", "space_group": "Fd-3m", "property": "doping limits", "method": {"name": "r²SCAN supercells of the charged native defects, at one k-point, corrected for their size, and set against HSE06's band edges", "program": "VASP 6.6.1, with our DFT code for the band edges and the permittivity, and pydefect 0.10.1 for the correction", "known_error": "Where two crystals' limits differed by 0.75 eV or more, the one with the lower value had reached the higher measured carrier density in 26 of 26 p-type pairs, mostly against three oxides, and 36 of 47 n-type ones, and in wide gaps the limits can be too hopeful by 0.7 eV or more."}, "notes": ["The limits are from vacancies of Zn, In and S; interstitial Zn, In and S; the antisites S on Zn, S on In, Zn on S, In on S, In on Zn and Zn on In. Net charges are in brackets, with any spin. With its electrons paired, each is taken at its usual charges, or, if it has none, at growing charges of both signs, up to one that is too great for it, and beyond 4 only as far as its ions' full charges lead. Unpaired electrons are tried where one of those states has a level for them. A listed state needn't be the defect's stable one anywhere in the gap, and at a high charge may include carriers that the host traps beside it. The supercell has 56 atoms, and its images lie 10.6 Å apart. There, at one mean-value k-point, away from Γ, VASP relaxed 63 defect structures with PBEsol, and then, with r²SCAN, each defect's best at each charge that it held. A relaxation stops, often at its first step in the second functional, once it is predicted to gain under 4 meV more in the first or 8 meV in the second, and that gain is counted. One that runs out of steps may have up to 50 meV left. The size correction (after Kumagai and Oba) uses a static permittivity of 13.0.", "A limit is the Fermi level at which the first of these native defects costs nothing, and says nothing of whether a dopant dissolves or is shallow.", "The remaining notes are on the crystal's structure and ground state.", "The gap in r²SCAN is typically 20 to 30% too narrow, by our tests."], "values": {"host_band_gap_eV": 2.36, "p_type_limit_above_valence_band_eV": 1.3, "n_type_limit_below_conduction_band_eV": 0.12, "growth_for_these_limits": "the best for each doping"}, "structure": {"origin_choice": 2, "cell": {"a": 10.641}, "sites": [["Zn", "8a", 0.125, 0.125, 0.125], ["In", "16d", 0.5, 0.5, 0.5], ["S", "32e", 0.254, 0.254, 0.254]], "relaxed_in": "r²SCAN", "starting_structure": "a calculated one from the Materials Project"}, "ground_state": {"method": "r²SCAN", "program": "our DFT code", "energy_above_hull_meV_per_atom": 0, "magnetic_order": "none"}, "notes_on_the_results": {"notes": ["Aligned by the mean electrostatic potential, HSE06's valence-band top lies 0.37 eV below r²SCAN's, and its conduction-band bottom 0.12 eV above r²SCAN's, whose gap is 1.87 eV with the supercell's settings. The chemical potentials are bounded by the crystal's competing phases, calculated in our DFT code with r²SCAN at 0 K. Any lower form of its own formula is ignored.", "p-type limit: 1.30 eV, counted from the valence-band top into the gap. With the Fermi level there, In on Zn (+) costs nothing. This is in the growth that favours p-type doping most, with chemical potentials, counted from the elements at 0 K, of −1.96 eV for Zn, −1.92 eV for In and 0.00 eV for S, in equilibrium with elemental S, solid In₂S₃ from the Materials Project and solid ZnS from the Materials Project.", "In that growth, with the Fermi level at the valence-band top, the formation energies, in the order in which the donors would pin it, are −1.30 eV for In on Zn (+), −0.75 eV for the S vacancy (2+), −0.64 eV for interstitial In (3+), −0.22 eV for interstitial Zn (2+), −0.27 eV for In on S (5+), −0.19 eV for Zn on S (4+), 0.17 eV for In on S (3+), 0.13 eV for S on Zn (2+), 0.34 eV for In on S (4+, spin 1/2), 0.76 eV for interstitial In (2+, spin 1/2), 1.38 eV for Zn on S (3+, spin 1/2), 0.78 eV for S on Zn (+, spin 1/2), 1.92 eV for Zn on S (2+), 2.15 eV for In on S (2+, spin 1/2), 1.16 eV for S on In (+), 1.87 eV for interstitial Zn (+, spin 1/2), 2.29 eV for interstitial In (+), 3.57 eV for In on S (+) and 3.84 eV for Zn on S (+, spin 1/2). Where a defect costs more at a greater charge, by these energies it never takes that charge with the Fermi level in the gap. In on Zn (+) has 4 S at 2.46 Å, where Zn had 4 S at 2.38 Å.", "n-type limit: 0.12 eV, counted from the conduction-band bottom into the gap. With the Fermi level there, the Zn vacancy (2−) costs nothing. By HSE06's edges that is too near the edge to tell whether n-type doping is hindered. This is in the growth that favours n-type doping most, with chemical potentials, counted from the elements at 0 K, of −0.94 eV for Zn, −0.38 eV for In and −1.03 eV for S, in equilibrium with solid In₂S₃ from the Materials Project, solid ZnS from the Materials Project and solid InS from the Materials Project.", "In that growth, with the Fermi level at the conduction-band bottom, the formation energies, in the order in which the acceptors would pin it, are −0.24 eV for the Zn vacancy (2−), 0.41 eV for Zn on In (−), 1.54 eV for the In vacancy (3−), 0.55 eV for In on Zn (−), 3.88 eV for In on S (3−), 5.67 eV for Zn on S (4−), 2.91 eV for the In vacancy (2−, spin 1/2), 3.16 eV for the S vacancy (2−, spin 1), 4.80 eV for Zn on S (3−, spin 1/2), 3.37 eV for In on S (2−, spin 1/2), 1.78 eV for the Zn vacancy (−, spin 1/2), 4.15 eV for Zn on S (2−), 4.19 eV for interstitial S (2−), 2.52 eV for the S vacancy (−, spin 1/2), 3.09 eV for In on S (−), 3.80 eV for Zn on S (−, spin 1/2) and 4.20 eV for interstitial S (−, spin 1/2). Where a defect costs more at a greater charge, by these energies it never takes that charge with the Fermi level in the gap. For a lower form of interstitial S (2−) there is only a rough estimate from PBEsol, by which it would pin the Fermi level later. Around the Zn vacancy (2−), its 4 nearest S (at first 2.38 Å away) move about 0.05 Å outwards.", "S on Zn (4+), S on Zn (3+), S on In (3+) and S on In (2+) are left out, since each doesn't hold that charge here, and takes electrons from the valence band or from distant atoms. Whether a defect holds a charge was tested only in PBEsol or r²SCAN, so a state that is left out might be held with the Fermi level between r²SCAN's band edge and HSE06's. A hole or an electron in a wide orbital that is made of a band's own states is taken to move with that band's edge from r²SCAN to HSE06. The formation energies above include that change, which is 0.12 eV for interstitial Zn (+, spin 1/2), 0.12 eV for In on S (2+, spin 1/2), 0.12 eV for the S vacancy (2−, spin 1), 0.12 eV for the S vacancy (−, spin 1/2), 0.37 eV for the Zn vacancy (−, spin 1/2) and 0.37 eV for the In vacancy (2−, spin 1/2)."]}, "run_times": {"this_property": ["Our DFT code, r²SCAN single point (14 atoms, 3×3×3 k-mesh): 7 s on 4 vCPUs (Intel Xeon).", "Our DFT code, HSE06 single point with band energies (14 atoms, 3×3×3 k-mesh, bands at 1 k-point): 37 s on 16 vCPUs (Intel Xeon).", "Our DFT code, r²SCAN single point with band energies (14 atoms, 4×4×4 k-mesh, bands at 4 k-points): 8 s on 4 vCPUs (Intel Xeon).", "Our DFT code, r²SCAN DFPT Γ-point phonons, permittivity and Born charges with their ground state (14 atoms, 4×4×4 k-mesh, further k-points of its own for the field's response): 37 s on 16 vCPUs (AMD EPYC).", "pydefect, finite-size charge corrections, 102 runs: 2 to 5 s each on 4 vCPUs, summing to 4.7 min.", "Its runs, timed or not, include those on the perfect crystal, and any on an element, but not those behind its hull of competing phases."]}}